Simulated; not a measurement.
{"formula": "BaBe2Cl6", "space_group": "C2/c", "property": "effective masses", "method": {"name": "r²SCAN+rVV10 without spin–orbit coupling or phonons, as the bare bands' conductivity masses, averaged over each edge's carriers at 300 K", "program": "The DFT code and BoltzTraP2 26.3.1", "known_error": "We have no test on bands as narrow as its holes', whose masses depend strongly on the functional, and whose real carriers often hop as small polarons, while in our tests the electrons' masses of 12 semiconductors were 8% off HSE06's."}, "notes": ["A carrier's mass is the harmonic mean over directions.", "The distance to the next band is the least at one k-point, among the states within 0.1 eV of the edge.", "Coordinates of k are in the reciprocal axes of the conventional cell.", "The remaining notes are on the crystal's structure and ground state.", "The gap of a halide in r²SCAN+rVV10 is typically 25 to 35% too narrow, by our tests."], "values": {"electron_mass_mₑ": 2.0, "electron_masses_by_direction_mₑ": {"along b": 1.8, "along c": 1.9, "normal to the bc plane": 2.7}, "electron_density_of_states_mass_mₑ": 3.0, "effective_density_of_conduction_states_at_300_K_per_cm3": 1.3e+20, "conduction_bottom_at": "near k = (0.05, 0, −0.26)", "distance_to_the_next_conduction_band_eV": 0.17, "hole_mass_mₑ": 3.0, "hole_masses_by_direction_mₑ": {"along [10−1]": 1.2, "at 23° from the normal to the ab plane": 7.0, "along b": 43}, "hole_density_of_states_mass_mₑ": 4.1, "effective_density_of_valence_states_at_300_K_per_cm3": 2.1e+20, "valence_top_at": "Γ", "distance_to_the_next_valence_band_eV": 0.13}, "structure": {"cell": {"a": 12.07, "b": 13.256, "c": 5.733, "beta": 97.68}, "sites": [["Ba", "4e", 0, 0.1372, 0.25], ["Be", "8f", 0.1964, 0.4301, 0.2304], ["Cl", "8f", 0.132, 0.0814, 0.75], ["Cl", "8f", 0.1254, 0.3103, 0.0728], ["Cl", "8f", 0.1532, 0.4371, 0.5621]], "relaxed_in": "r²SCAN+rVV10", "starting_structure": "a calculated one from the Alexandria database"}, "ground_state": {"method": "r²SCAN+rVV10", "program": "dft", "energy_above_hull_meV_per_atom": 68, "magnetic_order": "none"}, "run_times": {"this_property": ["r²SCAN+rVV10 single point with band energies, 6 runs (18 atoms, 24 k-points): from 9 s (bands at 37 k-points) to 43 s (bands at 320 k-points) on 16 vCPUs (Intel Xeon), summing to 2.2 min.", "r²SCAN+rVV10 single point with band energies (18 atoms, 24 k-points, bands at 1 k-point): 16 s on 4 vCPUs (Intel Xeon).", "BoltzTraP2, band interpolation and Boltzmann transport (18 atoms, 8 bands, 585 irreducible k-points): 24 s on 4 vCPUs (Intel Xeon).", "Together these used 39 vCPU-minutes."]}}